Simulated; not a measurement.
{"formula": "Hf6Ni7Ga16", "space_group": "Fm-3m", "property": "electric field gradients and quadrupole couplings", "method": {"name": "r²SCAN", "program": "our DFT code", "known_error": "In our tests on 74 crystals, 83 quadrupole couplings of various elements lay typically 10% from the measured ones, and within 25% four times in five, though small ones can be far off."}, "notes": ["The gradients are for atoms at rest. Vzz is the tensor's principal value of largest size. A coupling is the size of eQVzz/h, for the isotope's tabulated quadrupole moment Q (Stone, IAEA, INDC(NDS)-0833, 2021). A site's number counts its element's sites in the structure's order.", "Spin–orbit coupling is left out, which can move the gradients at and beside Hf. In our tests it moved some heavy elements' by next to nothing, and Bi's in Bi₂Se₃ by over half."], "caution": "Some of these results are doubtful; see the notes after them.", "values": {"sites": {"Hf": {"Vzz_1e21_V_per_m2": 8.98, "asymmetry": 0.0, "isotope": "177Hf", "quadrupole_coupling_size_MHz": 732, "highest_NQR_line_MHz": 157}, "Ni1": {"Vzz_1e21_V_per_m2": 0.0}, "Ni2": {"Vzz_1e21_V_per_m2": -3.28, "asymmetry": 0.54, "isotope": "61Ni", "quadrupole_coupling_size_MHz": 12.8, "highest_NQR_line_MHz": 6.73}, "Ga1": {"Vzz_1e21_V_per_m2": 1.3, "asymmetry": 0.0, "Vzz_axis": "along ⟨111⟩ (towards a neighbouring Ni)", "isotope": "69Ga", "quadrupole_coupling_size_MHz": 5.36, "highest_NQR_line_MHz": 2.68}, "Ga2": {"Vzz_1e21_V_per_m2": 3.0, "asymmetry": 0.0, "Vzz_axis": "along ⟨111⟩", "isotope": "69Ga", "quadrupole_coupling_size_MHz": 12.4, "highest_NQR_line_MHz": 6.2}}}, "structure": {"cell": {"a": 11.946}, "sites": [["Hf", "24e", 0.308, 0, 0], ["Ni", "4a", 0, 0, 0], ["Ni", "24d", 0, 0.25, 0.25], ["Ga", "32f", 0.1205, 0.1205, 0.1205], ["Ga", "32f", 0.3378, 0.3378, 0.3378]], "relaxed_in": "r²SCAN", "starting_structure": "a calculated one from the Materials Project"}, "ground_state": {"method": "r²SCAN", "program": "our DFT code", "energy_above_hull_meV_per_atom": 42, "magnetic_order": "none"}, "notes_on_the_results": {"notes": ["By Löwdin's projections, Ga1's p orbital along the axis of Vzz holds 0.73 electrons, and the two across it 0.79 each on average; Ga2's p orbital along the axis of Vzz holds 0.78 electrons, and the two across it 0.84 each on average. These counts move charge from anions to cations, so they compare only between sites with like neighbours, and to about 0.03 electron. In our tests an imbalance of under 0.2 electron followed the gradient poorly.", "The gradient at Ni2 is less sure than the known error says. In our repeats of gradients over 0.3 × 10²¹ V/m² that passed our other checks, our DFT code's and VASP's sizes differed by over a quarter at 17 of 48 sites of Ni and 12 of 44 of Ir, against 4% of all others.", "At Hf and Ni2, a coarser mesh of k-points may change the gradient by up to a quarter, or by 0.04 × 10²¹ V/m² where it is small."]}, "run_times": {"this_property": ["Our DFT code, r²SCAN single point with electric field gradients (29 atoms, 6×6×6 k-mesh): 19 s on 16 vCPUs (AMD EPYC).", "Our DFT code, r²SCAN single point with electric field gradients (29 atoms, 5×5×5 k-mesh): 45 s on 4 vCPUs (AMD EPYC).", "Our DFT code, r²SCAN single point (29 atoms, 6×6×6 k-mesh): 27 s on 16 vCPUs (AMD EPYC).", "Together these used 15 vCPU-minutes."]}}